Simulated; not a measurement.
{"formula": "K2Cu2(SO4)3", "space_group": "P2_12_12_1", "property": "magnetic ordering temperature, exchange couplings and magnons", "method": {"name": "r²SCAN+U (U = 3 eV on Cu) fit to collinear orders' energies, with a classical Monte Carlo", "program": "The DFT code and UppASD 6.0.2", "known_error": "Our tests had too few crystals with such spins to give its error."}, "notes": ["The couplings are from the energies of collinear orders, with the relaxed crystal held. 12 runs were made, in cells of up to 152 atoms. The k-meshes have 4 to 8 points.", "Without a U, this fit gave KCuF₃ five times its measured temperature, so with spins on Cu its temperatures may be far too high.", "The Curie–Weiss temperature is much rougher than an ordering temperature, and can have the wrong sign where couplings compete.", "A coupling's neighbours are the number of such pairs that an atom of its first site has, on average.", "With the same couplings, quantum spins S would have mean-field and Curie–Weiss temperatures (S + 1)/S times as large as these classical ones.", "With a U the couplings and magnons may still be too strong. Classical spins order too low, which can hide that in the temperature.", "An element's sites are numbered as they come in the structure.", "The remaining notes are on the crystal's structure and ground state.", "In our tests on ten oxides and oxychlorides of divalent Cu, the gap in r²SCAN with a U missed measured ones by 0.4 eV on average, and was from 1.0 too narrow to 0.4 too wide.", "r²SCAN+U can choose the wrong magnetic order, or give one to a crystal that really has none."], "caution": "Some of these results are doubtful; see the notes after them.", "structure": {"cell": {"a": 4.8, "b": 11.917, "c": 18.811}, "sites": [["K", "4a", 0.1789, 0.1296, 0.4088], ["K", "4a", 0.1933, 0.1684, 0.8157], ["Cu", "4a", 0.2394, 0.1138, 0.0522], ["Cu", "4a", 0.2448, 0.4856, 0.3432], ["S", "4a", 0.2082, 0.3797, 0.0471], ["S", "4a", 0.2337, 0.14, 0.5996], ["S", "4a", 0.2445, 0.1182, 0.2184], ["O", "4a", 0.0345, 0.3604, 0.3793], ["O", "4a", 0.0466, 0.3909, 0.8021], ["O", "4a", 0.0652, 0.1141, 0.6646], ["O", "4a", 0.0808, 0.0874, 0.1505], ["O", "4a", 0.1057, 0.8761, 0.4559], ["O", "4a", 0.1649, 0.0382, 0.2729], ["O", "4a", 0.1678, 0.2493, 0.5706], ["O", "4a", 0.1905, 0.7294, 0.5769], ["O", "4a", 0.1806, 0.051, 0.5456], ["O", "4a", 0.1928, 0.6058, 0.4734], ["O", "4a", 0.1881, 0.2339, 0.2368], ["O", "4a", 0.202, 0.5314, 0.595]], "relaxed_in": "r²SCAN+U (U = 3 eV on Cu)", "starting_structure": "a measured one from the Crystallography Open Database"}, "values": {"curie_temperature_K": null, "mean_field_temperature_K": 27, "curie_weiss_temperature_K": -19, "model_keeps_the_order": true, "magnon_bandwidth_meV": 12, "mean_spins_with_what_they_induce_μB": {"Cu1": 1.0, "Cu2": 1.0}, "chief_couplings": [{"pair": "Cu1–Cu2", "distance_Å": 3.41, "neighbours": 1, "spins": "opposed", "J_meV": -5.92}, {"pair": "Cu1–Cu2", "distance_Å": 3.51, "neighbours": 1, "spins": "opposed", "J_meV": 0.08}, {"pair": "Cu1–Cu1", "distance_Å": 4.49, "neighbours": 2, "spins": "parallel", "J_meV": 0.21}, {"pair": "Cu1–Cu1", "distance_Å": 4.8, "neighbours": 2, "spins": "parallel", "J_meV": 0.11}, {"pair": "Cu2–Cu2", "distance_Å": 4.8, "neighbours": 2, "spins": "parallel", "J_meV": 0.71}]}, "ground_state": {"method": "r²SCAN+U", "program": "dft", "energy_above_hull_meV_per_atom": 0, "magnetic_order": "ferrimagnetic"}, "notes_on_the_results": {"notes": ["They are fitted to E = −Σ J e·e over pairs of unit vectors, so a positive J favours parallel spins. There are 7 couplings, out to 7.0 Å, which take in those of longer bonds. Of the couplings, 2 are too small to tell from none, and taken as none. The fit misses the energies by 0.00 meV per spin, where those energies span 6.9 meV per spin.", "All of one atom's couplings add up to: Cu1 +6.48, Cu2 +7.27 meV. In such a sum each counts as positive where it favours this order. In the model, parallel spins lie 5.8 meV per spin above this order, with the structure held.", "In the model this order is stable against every small turn, so no spiral, canting or other order lies lower.", "In a classical Monte Carlo (UppASD) it orders at 0.94 K, against 27 K in mean field. Its couplings of over a twentieth of the strongest join the spins only into chains. The Monte Carlo's figure then rests on what little holds the order together, and on the shape of the sample that was simulated, so it isn't given as a value. Whether and where the real crystal orders would also depend on quantum fluctuations and on the anisotropy, which is left out.", "The magnons are from linear spin-wave theory without anisotropy, and long waves travel at 3.1 km/s in the fastest direction. The long waves' speed in the slowest direction couldn't be settled.", "The remaining notes are on the crystal's structure and ground state.", "Its opposed Cu moments are equal, as in an antiferromagnet, and it counts as ferrimagnetic only because no symmetry relates their sites."]}, "run_times": {"this_property": ["r²SCAN+U single point, 12 runs (spin-polarised): from 21 s (76 atoms, 8 k-points) to 73 s (152 atoms, 4 k-points) on 16 vCPUs, summing to 8.0 min.", "UppASD, classical Heisenberg Monte Carlo temperature scan with the model's ground state and spin waves (8 spins and 20 couplings per cell, supercells of some thousands of spins): 19 s on 16 vCPUs (AMD EPYC).", "Together these used 2.2 vCPU-hours."]}}